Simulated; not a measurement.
{"material": "P6₃/mmc Ru(0001) on P6₃/mmc Ta₂GaC(0001)", "family": "joints between two conductors", "design": {"substrate": "Ta2GaC", "film": "Ru", "fit": 1}, "method": "One abrupt interface between two stoichiometric slabs in vacuum, at 0 K, with the film strained to the substrate. Indices are on the axes of each space group's standard setting. Each crystal was relaxed beforehand in r²SCAN+rVV10 in VASP. The learned potential PET-MAD ranked its faces and endings, and with D3 chose the arrangement, and but for magnetic metals and some other magnets set the film's thinning and inner displacements and each slab's far face, which DFT holds as they are. r²SCAN+rVV10 in our DFT code (PAW, 480 eV, dipole correction) relaxed up to 6 Å on each side of the interface, and the same atoms of each slab alone, for up to three pairs of endings. The values are those of the pair with the highest work of separation less the cost of its two cuts, which is the potential's less what the bare slabs gain in DFT.", "check_against_measurements": {"summary": "The works were compared with published values for 30 pairs. The 6 pairs of solid elements, whose values rest on estimated surface energies, were 0.27 J/m² off (root mean square), but the 24 of a metal on a carbide, nitride or boride, mostly measured as liquid drops and then raised by 28% (the median by which the solid metals' calculated surface energies exceed their liquids' measured surface tensions), were 1.3 J/m² too high on average, and their differences hardly beat predicting none (1.15 against 1.26 J/m²). The work functions of 41 faces, nearly all of elements, were 0.31 eV off, and 0.11 eV too low on average. Works between other compounds, and the distance, are unchecked. About a fifth of the library was added after this comparison: most of its magnets, ordered alloys and semimetals, every crystal of over 24 atoms, and those with Pr, Nd or a noble gas.", "properties": {"work of separation": {"bar": "missed, with an error in a change of 1.18 J/m², against a bar of 0.45 and 1.44 for predicting no change", "least_change_taken_as_resolved": "1.45 J/m²"}, "contact potential": {"bar": "missed, with an error in a change of 0.41 eV, against a bar of 0.30 and 0.82 for predicting no change", "least_change_taken_as_resolved": "0.45 eV"}}}, "warnings": ["Nothing tests how far the two crystals would react in time, or whether this interface could be grown. Other faces, endings or oxygen contents can give very different values."], "substrate": {"formula": "Ta2GaC", "space_group": "P6_3/mmc", "lattice_lengths_A": [3.097, 3.097, 13.534], "face": "(0001)", "cells_in_the_ending": 1, "outer_planes_before_relaxing": "Ta, C at 1.2 Å, Ta at 2.5 Å", "on_the_relaxed_bare_face": "each element's outermost atom lies at a depth of 0.0 Å for Ta, 1.2 Å for C and 4.6 Å for Ga", "bare_work_function_eV": 5.08}, "film": {"formula": "Ru", "space_group": "P6_3/mmc", "lattice_lengths_A": [2.699, 2.699, 4.267], "face": "(0001)", "cells_in_the_ending": 1, "outer_planes_before_relaxing": "Ru, Ru at 2.1 Å", "note": "The lattice lengths are the unstrained crystal's, and the bare levels the strained film's.", "bare_work_function_eV": 5.16}, "fit": "4 cells of Ru(0001) on 3 of Ta₂GaC(0001), with [2-1-10] along [1-100], in 24.9 Å² and 48 atoms; the film is strained by −0.7% and −0.7% in the plane and +0.5% along its normal", "values": {"work_of_separation_J_per_m2": 6.12, "shortest_distance_across_A": 2.53, "contact_potential_eV": 0.08}, "standard_errors": {}, "definitions": {"work_of_separation_J_per_m2": "The energy to part the interface into two relaxed slabs, with the film still strained.", "shortest_distance_across_A": "The shortest distance between an atom of the substrate and one of the film.", "contact_potential_eV": "The film's work function less the substrate's, on the bare faces that join."}, "search": ["the learned potential PET-MAD, with D3's dispersion, relaxed 32 placings of 2 pairs of endings, and has a work of separation of 6.11 J/m² for this one", "Ta₂GaC ends, before relaxing and in one cell of its face, in Ta, C at 1.2 Å, Ta at 2.5 Å", "Ru ends, before relaxing and in one cell of its face, in Ru, Ru at 2.1 Å"], "other_endings": [], "bonding": "shortest distance across 2.53 Å (Ru–Ta, the film's atom first); contacts within 1.17 times their covalent radii and 0.7 Å of both atoms' shortest: Ru–Ta 44.2 per nm² at 2.53–3.22 Å", "structure": {"cell_A": [[0.0, 5.363, 0.0], [-4.645, -2.682, 0.0], [0.0, 0.0, 38.4]], "symbols": "Ga Ta C Ta Ga Ta C Ta Ga Ta C Ta Ga Ta C Ta Ga Ta C Ta Ga Ta C Ta Ru Ru Ru Ru Ru Ru Ru Ru Ru Ru Ru Ru Ru Ru Ru Ru Ru Ru Ru Ru Ru Ru Ru Ru", "substrate_atoms": 24, "positions_from_the_learned_potential_A": [[-3.09, 1.79, 7.04], [-1.55, 0.9, 9.17], [-3.09, 0.0, 10.4], [-3.1, 1.79, 11.66], [-1.55, 0.89, 13.81], [-3.1, 1.81, 15.97], [-3.1, 0.0, 17.15], [-1.58, 0.87, 18.46], [-4.64, -0.89, 7.04], [-3.1, -1.78, 9.17], [-4.64, -2.68, 10.4], [-4.64, -0.89, 11.66], [-3.1, -1.79, 13.81], [-0.01, 1.79, 15.97], [-0.0, 0.0, 17.23], [-3.1, -1.74, 18.46], [-1.55, 4.47, 7.04], [-4.64, 0.9, 9.17], [-1.55, 2.68, 10.4], [-1.55, -0.89, 11.66], [0.0, 3.58, 13.81], [-1.54, 4.47, 15.97], [-1.55, 2.68, 17.24], [-4.6, 0.88, 18.46], [-1.54, 2.68, 31.36], [-0.77, 1.34, 29.3], [-1.54, 2.68, 27.14], [-0.76, 1.35, 25.01], [-1.54, 2.68, 22.88], [-0.65, 1.43, 20.76], [-1.54, -0.0, 31.36], [-0.77, 4.02, 29.3], [-1.54, 0.0, 27.14], [-0.78, 4.03, 25.01], [-1.54, 0.06, 22.88], [-0.91, 4.08, 20.76], [-3.86, 1.34, 31.36], [-3.09, -0.0, 29.3], [-3.87, 1.34, 27.14], [-3.09, 0.0, 25.01], [-3.92, 1.32, 22.88], [-3.09, 0.0, 20.75], [-3.86, -1.34, 31.36], [-3.09, 2.68, 29.3], [-3.87, -1.34, 27.14], [-3.09, 2.67, 25.01], [-3.82, -1.37, 22.88], [-3.07, 2.53, 20.76]], "relaxed_positions_A": [[-3.09, 1.79, 7.04], [-1.55, 0.9, 9.17], [-3.09, 0.0, 10.4], [-3.1, 1.79, 11.66], [-1.55, 0.89, 13.81], [-3.09, 1.8, 15.98], [-3.09, 0.0, 17.16], [-1.58, 0.86, 18.47], [-4.64, -0.89, 7.04], [-3.1, -1.78, 9.17], [-4.64, -2.68, 10.4], [-4.64, -0.89, 11.66], [-3.1, -1.79, 13.81], [-0.01, 1.78, 15.98], [0.0, 0.0, 17.24], [-3.1, -1.74, 18.47], [-1.55, 4.47, 7.04], [-4.64, 0.9, 9.17], [-1.55, 2.68, 10.4], [-1.55, -0.89, 11.66], [0.0, 3.58, 13.81], [-1.53, 4.46, 15.97], [-1.54, 2.68, 17.25], [-4.6, 0.88, 18.47], [-1.54, 2.68, 31.37], [-0.77, 1.34, 29.31], [-1.54, 2.69, 27.15], [-0.77, 1.34, 25.02], [-1.55, 2.69, 22.89], [-0.68, 1.42, 20.77], [-1.54, 0.0, 31.37], [-0.77, 4.03, 29.31], [-1.54, 0.01, 27.15], [-0.78, 4.02, 25.02], [-1.55, 0.04, 22.9], [-0.91, 4.06, 20.76], [-3.87, 1.34, 31.37], [-3.09, 0.0, 29.31], [-3.87, 1.35, 27.15], [-3.1, -0.0, 25.0], [-3.9, 1.33, 22.9], [-3.1, -0.0, 20.77], [-3.87, -1.34, 31.37], [-3.09, 2.69, 29.31], [-3.87, -1.34, 27.15], [-3.1, 2.67, 25.02], [-3.84, -1.36, 22.9], [-3.07, 2.56, 20.76]], "largest_force_eV_per_A": 0.054}, "run_times": ["structure search with the learned potential PET-MAD and D3 (48 atoms): 53 s on 16 vCPUs (AMD EPYC).", "r²SCAN+rVV10 relaxation of a slab in our DFT code, 3 runs (24 to 48 atoms): 36 to 101 s each on 16 vCPUs (AMD EPYC, Intel Xeon).", "r²SCAN+rVV10 single point of a slab in our DFT code, 3 runs (24 to 48 atoms): 22 to 94 s each on 16 vCPUs (AMD EPYC, Intel Xeon)."]}